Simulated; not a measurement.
{"formula": "BaBS3", "space_group": "P1", "property": "quasiparticle band gap", "method": {"name": "G₀W₀ from r²SCAN, without phonons or spin–orbit coupling, but for the values that name the coupling", "program": "dft", "known_error": "In our tests on 44 semiconductors without heavy atoms, none an oxide, G₀W₀ from r²SCAN missed the measured band gap by 0.15 eV on average, and was more often too wide."}, "notes": ["For the gap with spin–orbit coupling, each band edge is moved as the coupling moves it in r²SCAN.", "Excitons absorb light below this gap: by some tens of meV in a covalent semiconductor, by up to several tenths of an eV in an oxide, and by 1 to 4 eV where molecular ions or separate groups, such as NO₂⁻ or VO₄³⁻, hold them.", "The DFT code gives the quasiparticle levels, and our own scripts extrapolate them in plane waves and k-points and interpolate them onto a denser mesh of k-points.", "Coordinates of k are in the reciprocal axes of the conventional cell."], "caution": "Some of these results are doubtful; see the notes after them.", "values": {"band_gap_eV": 3.18, "gap_type": "indirect, but nearly direct", "valence_top_at": "zone-boundary point k = (0.5, 0, 0.5)", "conduction_bottom_at": "zone-boundary point k = (0.5, 0, 0)", "least_direct_gap_eV": 3.21, "least_direct_gap_at": "zone-boundary point k = (0.5, 0, 0)", "numerical_error_eV": 0.07, "quasiparticle_weight_at_valence_top": 0.77, "quasiparticle_weight_at_conduction_bottom": 0.8, "gap_between_the_same_states_in_r²SCAN_eV": 1.9, "gap_between_the_same_states_with_bare_exchange_eV": 8.3, "band_gap_with_spin_orbit_eV": 3.18, "least_direct_gap_with_spin_orbit_eV": 3.21}, "structure": {"cell": {"a": 4.38, "b": 6.617, "c": 9.372, "alpha": 70.56, "beta": 78.41, "gamma": 89.7}, "sites": [["Ba", "1a", 0, 0, 0], ["Ba", "1a", 0.2081, 0.6814, 0.5655], ["B", "1a", 0.2783, 0.3272, 0.232], ["B", "1a", 0.5497, 0.592, 0.8777], ["S", "1a", 0.3848, 0.5874, 0.0752], ["S", "1a", 0.42, 0.0743, 0.2376], ["S", "1a", 0.5927, 0.3672, 0.8095], ["S", "1a", 0.638, 0.8687, 0.751], ["S", "1a", 0.8134, 0.6377, 0.3421], ["S", "1a", 0.9913, 0.3358, 0.3994]], "relaxed_in": "r²SCAN+rVV10", "starting_structure": "a calculated one from the Alexandria database"}, "ground_state": {"method": "r²SCAN+rVV10", "program": "dft", "energy_above_hull_meV_per_atom": 55, "band_gap_eV": 1.86, "magnetic_order": "none"}, "notes_on_the_results": {"notes": ["G₀W₀ starts from r²SCAN without rVV10, whose gap on this structure is 1.90 eV.", "Other k-points, in another valley or along a flat band, lie so near an edge in energy that whether the gap is direct is too close to tell. Taken at face value, the valence band is 0.03 eV lower at the zone-boundary point k = (0.5, 0, 0) than at the zone-boundary point k = (0.5, 0, 0.5).", "On 32 k-points, with the screening and the empty bands cut off at 100 eV, G₀W₀'s gap is an unconverged 3.02 eV. Extrapolating the mesh, from 16 and 32 points, changes that by −0.01 eV. Extrapolating the basis, by runs with harder PAW files and cutoffs of up to 260 eV on a coarser mesh, and by a remainder that is fitted to higher cutoffs in small cells, changes it by +0.17 eV. The numerical error is about ±0.07 eV, mostly from the basis.", "Spin–orbit coupling changes r²SCAN's gap by under 0.02 eV."]}, "run_times": {"this_property": ["G₀W₀@r²SCAN quasiparticle energies with their ground state, 4 runs (10 atoms): from 12 s (2 k-points, 643 bands, 105 eV screening cutoff) to 85 s (16 k-points, 599 bands, 100 eV screening cutoff) on 4 vCPUs (AMD EPYC), summing to 2.6 min.", "G₀W₀@r²SCAN quasiparticle energies with their ground state, 2 runs (10 atoms): 23 s (2 k-points, 2,414 bands, 260 eV screening cutoff) and 44 s (32 k-points, 599 bands, 100 eV screening cutoff) on 16 vCPUs.", "r²SCAN+rVV10 single point with band energies (10 atoms, 36 k-points, bands at 12 k-points): 21 s on 4 vCPUs (Intel Xeon Platinum 8124M).", "r²SCAN single point (10 atoms, 36 k-points): 12 s on 4 vCPUs (AMD EPYC).", "r²SCAN single point (10 atoms, 160 k-points): 10 s on 16 vCPUs (AMD EPYC).", "r²SCAN single point with band energies (10 atoms, 36 k-points, bands at 154 k-points): 11 s on 16 vCPUs (AMD EPYC).", "r²SCAN single point with band energies (10 atoms, 36 k-points, bands at 14 k-points): 11 s on 4 vCPUs (AMD EPYC).", "r²SCAN+SOC single point with band energies (10 atoms, 36 k-points, with a search for the band edges over many further k-points): 64 s on 4 vCPUs (Intel Xeon 6975P-C).", "Together these used 41 vCPU-minutes."]}}